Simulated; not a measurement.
{"material": "amorphous Hf₅₂Zr₃₉La₉ oxide", "nominal_atomic_percent": {"Hf": 17.6, "La": 3.05, "O": 66.16, "Zr": 13.2}, "how_its_cells_were_made": "The learned potential PET-MAD-S 1.6 cooled 6 melts of about 100 atoms (starting temperature 4300 to 4500 K) at 94 to 300 K/ps, with its pressure corrected to DFT's, to 45% of their starting temperature, and then to 300 K in a few ps. VASP, in r²SCAN+rVV10 without spin, then relaxed each glass's atoms and volume at 0 K. Springs kept the hot anions from pairing. So fast a quench leaves more disorder than a real glass has, and the composition may really crystallise or unmix.", "cell": "Number 2 of 6. One cell's values scatter about the glass's.", "atoms_in_the_cell": {"Hf": 18, "La": 2, "O": 65, "Zr": 13}, "structure": {"method": "A learned potential's quench, last relaxed in r²SCAN+rVV10 by our DFT code.", "cubic_cell_side_angstrom": 10.763, "positions_angstrom": {"Hf": [[1.21, 5.09, 2.04], [2.2, 8.45, 5.98], [3.92, 6.27, 4.41], [1.15, 5.23, 8.07], [10.39, 6.24, 4.68], [1.2, 2.62, 10.03], [5.91, 9.33, 7.06], [4.31, 3.37, 8.24], [3.01, 2.4, 2.41], [8.53, 3.93, 8.81], [3.53, 5.63, 10.58], [9.11, 4.74, 1.15], [6.97, 10.57, 3.03], [8.33, 7.35, 9.07], [8.47, 3.69, 3.88], [6.39, 6.38, 1.01], [9.31, 8.34, 1.74], [7.16, 7.1, 4.0]], "La": [[0.25, 0.92, 3.95], [10.34, 10.44, 8.67]], "O": [[4.32, 1.69, 7.02], [9.34, 7.89, 3.92], [6.95, 0.33, 6.98], [10.66, 3.81, 8.79], [10.42, 6.54, 8.86], [1.9, 10.23, 4.97], [3.35, 8.2, 4.09], [8.17, 0.3, 9.93], [2.13, 6.55, 0.97], [1.33, 3.08, 3.26], [0.53, 8.96, 1.6], [9.06, 10.37, 2.04], [8.14, 6.51, 2.07], [6.64, 3.38, 8.29], [8.85, 8.75, 7.66], [0.18, 3.88, 0.67], [0.22, 7.89, 5.79], [7.09, 2.61, 4.9], [1.26, 1.97, 5.82], [9.69, 2.72, 5.11], [1.54, 5.85, 3.92], [5.25, 2.17, 9.97], [5.61, 0.35, 4.43], [1.75, 9.67, 7.46], [10.43, 6.41, 1.19], [4.12, 9.61, 6.26], [2.56, 3.96, 7.1], [7.25, 8.66, 2.61], [4.63, 7.31, 0.36], [0.06, 0.96, 0.02], [5.53, 6.46, 2.91], [1.13, 9.29, 9.85], [0.32, 5.08, 6.18], [5.15, 4.02, 6.42], [4.72, 5.34, 8.69], [2.22, 6.52, 9.19], [7.17, 8.62, 5.45], [3.45, 9.86, 10.72], [2.97, 4.26, 1.46], [5.07, 9.95, 2.15], [8.12, 5.55, 10.32], [5.67, 6.5, 5.42], [2.47, 1.76, 0.57], [3.62, 4.17, 4.37], [8.08, 5.61, 7.75], [5.01, 2.6, 2.64], [1.6, 1.38, 8.51], [5.69, 10.12, 9.0], [9.29, 2.43, 2.46], [2.98, 6.59, 6.16], [3.36, 1.54, 4.45], [8.19, 3.04, 10.68], [7.0, 7.96, 10.61], [6.93, 1.1, 1.48], [10.06, 4.87, 3.11], [2.37, 0.3, 2.56], [10.06, 0.08, 6.31], [8.34, 5.58, 4.82], [5.38, 4.77, 0.39], [2.66, 3.95, 9.55], [6.37, 7.59, 7.98], [8.73, 2.01, 8.01], [9.49, 8.38, 10.44], [8.47, 0.02, 4.5], [7.34, 4.17, 2.16]], "Zr": [[5.23, 9.25, 0.16], [8.47, 1.46, 6.07], [6.07, 2.94, 0.99], [6.09, 5.65, 7.26], [1.73, 10.43, 0.67], [6.76, 1.18, 8.86], [3.8, 10.22, 3.85], [1.75, 3.82, 5.26], [5.01, 2.51, 5.04], [9.18, 9.1, 5.7], [2.48, 0.66, 6.77], [8.95, 1.21, 0.85], [0.73, 7.46, 10.42]]}}, "density": {"method": "The volume that VASP's r²SCAN+rVV10 gave after the learned potential's quench.", "known_error": "It was 4% from the measured density (root mean square) in 45 oxide glasses and dense films.", "g_per_cm3": 7.61}, "thermal_conductivity": {"method": "Calculated by the harmonic theory of Allen and Feldman, in r²SCAN+rVV10 without spin, by our plane-wave PAW DFT code. That relaxed the cell's atoms again at its volume, to 0.003 eV/Å, and found its force constants by perturbation theory, at 500 eV and Γ. They were interpolated to 4×4×4 wavevectors, with the long-ranged forces of the Born charges. A mode's diffusivity sums its couplings to the others by the heat flux, and we gave that sum's delta function a Gaussian's standard deviation of 1.2 meV, which is four spacings of the lower half of the modes. The modes have Bose–Einstein statistics, and the structure is frozen at every temperature. Anharmonicity, the long free paths of sound waves, any electrons' heat and a film's interfaces are left out.", "known_error": "It usually reads low, and it failed its check on films. For about 55 bulk oxide glasses at room temperature, it gave a median 0.8 of the measured value, and 0.65 to 1.1 for eight in ten. About a quarter of those were measured as diffusivities, which we multiplied by our own heat capacities. For 19 oxide and nitride films the median was 0.8 too, but that range was 0.5 to 1.6, and it predicted the changes between one laboratory's films no better than assuming none. In–Zn and In–Ga–Zn oxides read 0.45 to 0.75, and no oxide of Hf or Zr could be checked. Other temperatures are nearly unchecked, and the cold values can be much lower still, as Si₃N₄'s was at 100 K.", "at_300_k_w_per_m_k": 0.848, "along_x_y_and_z_at_300_k_w_per_m_k": [0.858, 0.857, 0.83], "by_temperature_w_per_m_k": {"100 K": 0.409, "150 K": 0.572, "200 K": 0.696, "250 K": 0.785, "300 K": 0.848, "400 K": 0.927, "500 K": 0.971, "600 K": 0.997}}, "dielectric_response": {"method": "Perturbation theory in r²SCAN+rVV10 by our DFT code, on a shifted 2×2×2 mesh, with the ions' part from the harmonic modes at Γ. One soft mode can dominate that part in a cell.", "known_error": "These weren't themselves checked against measurements. In 356 oxide cells both constants were a median 2% above those of a method in VASP, whose static constant erred by about 25% against measured oxides. That one was 1.6 to 1.8 times too high for five of nine films with much La or Zr, and only 0.4 to 0.6 of the four highest measured constants, those of Nb₂O₅, SrTa₂O₆, LaLuO₃ and a bismuth borate.", "electronic_dielectric_constant": 4.48, "static_dielectric_constant": 20.1, "mean_born_charges_e": {"Hf": 5.01, "La": 4.31, "O": -2.53, "Zr": 5.07}}, "notes_on_the_results": {"remarks": ["1 of the 6 melts showed Bragg peaks at first, and ended amorphous only when cooled again, faster."]}, "run_times": ["r²SCAN+rVV10 relaxation, perturbation theory with a field and Allen–Feldman sums in our DFT code (98 atoms): 829 s on 16 vCPUs (AMD EPYC)."]}